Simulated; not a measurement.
{"formula": "Y2PtCu3Al4", "space_group": "P-4m2", "property": "plasma frequency and Fermi velocity", "method": {"name": "r²SCAN", "program": "The DFT code and BoltzTraP2 26.3.1", "known_error": "In our tests on 28 metals, its plasma frequencies missed the measured ones by 13% in the median and were mostly too high, most of all in the magnets Fe and FeSn, at 1.7 and 2.6 times the measured."}, "notes": ["BoltzTraP2 interpolated the bands from 1904 irreducible k-points. The sums over the Fermi surface are at 300 K, without spin–orbit coupling. The plasma frequency is Drude's, unscreened. All electrons are taken to have one mean free path λ, which isn't calculated. Correlations that make electrons heavier are left out."], "values": {"plasma_frequency_eV": 5.22, "rms_fermi_velocity_1e5_m_per_s": 6.29, "resistivity_times_mean_free_path_1e-16_ohm_m2": 11.7, "lowest_plasma_frequency_eV": 4.19, "highest_plasma_frequency_eV": 5.67, "resistivity_times_mean_free_path_along_best_axis_1e-16_ohm_m2": 9.89, "resistivity_times_mean_free_path_along_worst_axis_1e-16_ohm_m2": 18.6}, "structure": {"cell": {"a": 4.129, "c": 10.178}, "sites": [["Y", "2g", 0, 0.5, 0.2512], ["Pt", "1a", 0, 0, 0], ["Cu", "1b", 0.5, 0.5, 0], ["Cu", "2g", 0, 0.5, 0.6328], ["Al", "1c", 0.5, 0.5, 0.5], ["Al", "1d", 0, 0, 0.5], ["Al", "2g", 0, 0.5, 0.8679]], "relaxed_in": "r²SCAN", "starting_structure": "a calculated one from the Alexandria database"}, "ground_state": {"method": "r²SCAN", "program": "dft", "energy_above_hull_meV_per_atom": 66, "magnetic_order": "none"}, "notes_on_the_results": {"notes": ["The plasma frequency is 5.67 eV in the ab plane and 4.19 along c, with a root mean square of 5.22. On their own k-mesh, these sums have 0.46 states per eV and atom at the Fermi level.", "The resistivity times λ is 9.89 × 10⁻¹⁶ Ω m² in the ab plane and 18.6 along c, with a harmonic mean of 11.7."]}, "run_times": {"this_property": ["r²SCAN single point with band energies (10 atoms, 256 k-points, bands at 56 k-points): 22 s on 4 vCPUs (Intel Xeon).", "r²SCAN single point with band energies, 9 runs (10 atoms, 256 k-points): from 12 s (bands at 126 k-points) to 39 s (bands at 720 k-points) on 16 vCPUs (Intel Xeon), summing to 3.5 min.", "BoltzTraP2, band interpolation and Boltzmann transport, 5 runs (10 atoms): from 3 s (7 bands, 56 irreducible k-points) to 18 s (8 bands, 1,904 irreducible k-points) on 4 vCPUs (AMD EPYC), summing to 35 s.", "Together these used 60 vCPU-minutes."]}}